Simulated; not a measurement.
{"formula": "Sb5(PO4)6", "space_group": "P1", "property": "band gap", "method": {"name": "HSE06, without phonons or spin–orbit coupling, but for the values that name the coupling", "program": "dft", "known_error": "We have no test on such magnets, and in our tests on 44 magnetic insulators of 3d metals HSE06 missed the measured gap by 0.7 eV on average."}, "notes": ["The least direct gap is taken within one spin.", "HSE06's band edges were sought on its k-mesh, at points where the ground state's bands lie at or near their edges, and where its own levels pointed to a narrower gap. So a place that symmetry doesn't fix is usually taken from those bands, and is only rough.", "That is with the moments along c, and is only an estimate, since a magnet's band edges may be other states in the two methods.", "Coordinates of k are in the reciprocal axes of the conventional cell.", "The remaining notes are on the crystal's structure and ground state.", "r²SCAN can choose the wrong magnetic order, or give one to a crystal that really has none."], "caution": "The crystal's structure or ground state is in some doubt; see the notes after the results.", "values": {"band_gap_eV": 1.41, "gap_type": "between opposite spins", "valence_top_at": "zone-boundary point k = (−0.5, 0.5, 0.5)", "conduction_bottom_at": "near k = (0.19, −0.19, 0.1)", "least_direct_gap_eV": 2.34, "least_direct_gap_at": "near k = (0.19, −0.19, 0.1)", "band_gap_with_spin_orbit_eV": 1.41, "sizes_of_the_largest_moments_within_atomic_spheres_μB": {"Sb": 0.17, "O": 0.1}}, "structure": {"cell": {"a": 8.507, "b": 8.818, "c": 8.67, "alpha": 103.29, "beta": 110.03, "gamma": 112.33}, "sites": [["Sb", "1a", 0, 0, 0], ["Sb", "1a", 0.0919, 0.5744, 0.0396], ["Sb", "1a", 0.4088, 0.2633, 0.6202], ["Sb", "1a", 0.6214, 0.8332, 0.4377], ["Sb", "1a", 0.766, 0.4227, 0.2605], ["P", "1a", 0.1559, 0.3938, 0.3639], ["P", "1a", 0.3154, 0.3534, 0.9738], ["P", "1a", 0.4332, 0.0523, 0.2452], ["P", "1a", 0.7142, 0.1305, 0.7838], ["P", "1a", 0.8235, 0.5779, 0.6829], ["P", "1a", 0.9674, 0.8877, 0.3501], ["O", "1a", 0.1459, 1.0639, 0.5116], ["O", "1a", 0.1268, 0.1729, 0.8962], ["O", "1a", 0.2335, 0.5348, 0.2958], ["O", "1a", 0.0664, 0.202, 0.2224], ["O", "1a", 0.2683, 0.5075, 0.9802], ["O", "1a", 0.2497, 0.9804, 0.0681], ["O", "1a", 0.3279, 0.4222, 0.5344], ["O", "1a", 0.4196, 0.1622, 0.4002], ["O", "1a", 0.4031, 0.3512, 0.8438], ["O", "1a", 0.4306, 0.8804, 0.2691], ["O", "1a", 0.4655, 0.3974, 0.1581], ["O", "1a", 0.5158, 0.1228, 0.7254], ["O", "1a", 0.6153, 0.1589, 0.2382], ["O", "1a", 0.6732, 0.4696, 0.7375], ["O", "1a", 0.7137, -0.0114, 0.8559], ["O", "1a", 0.7339, 0.4895, 0.479], ["O", "1a", 0.7419, 0.0903, 0.6132], ["O", "1a", 0.792, 0.916, 0.3314], ["O", "1a", 0.8774, 0.3157, 0.9301], ["O", "1a", 0.8617, 0.7725, 0.7402], ["O", "1a", 0.9516, 0.7307, 0.3978], ["O", "1a", 0.9709, 0.8569, 0.1702], ["O", "1a", 1.0045, 0.5695, 0.7793], ["O", "1a", 1.0078, 0.4085, 0.4188]], "relaxed_in": "r²SCAN", "starting_structure": "a calculated one from the Materials Project"}, "ground_state": {"method": "r²SCAN", "program": "dft", "energy_above_hull_meV_per_atom": 65, "band_gap_eV": 0.66, "band_gap_with_spin_orbit_eV": 0.66, "magnetic_order": "ferromagnetic", "kind_of_order_is_decided_in_this_method": false}, "notes_on_the_results": {"notes": ["The valence top is in the majority spin, and the conduction bottom in the other.", "Spin–orbit coupling doesn't change the gap in r²SCAN on this structure, and so is taken not to change HSE06's.", "The remaining notes are on the crystal's structure and ground state.", "The crystal's relaxation moved far from the starting structure.", "The magnetic order is undecided, since the lowest states are too close to rank with confidence. The spins lie 8.5 Å or more apart and hardly couple, so they would be paramagnetic at all but the lowest temperatures.", "The gap depends on the order: in r²SCAN and on the same k-points, another state, with opposed spins and no net moment, has a gap that is 0.05 eV wider.", "By the formula's charges, its Sb has a partly filled s shell, so in the real crystal those ions may split into two valences, and have no moments. In our tests the lowest forms of BaBiO₃, SrBiO₃ and BiO₂ had two Bi sites and no moments."]}, "run_times": {"this_property": ["HSE06 single point with band energies (35 atoms, 3×3×3 k-mesh, bands at 10 k-points, spin-polarised): 2.0 min on 32 vCPUs (AMD EPYC)."]}}